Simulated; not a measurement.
{"formula": "K3Sc2PuS6", "space_group": "C2/m", "property": "refractive index and optical absorption", "method": {"name": "r²SCAN by independent particles, moved to HSE06's gap, without excitons, local fields, phonons or spin–orbit coupling", "program": "dft", "known_error": "We have no test on magnets, and in our tests on 54 other crystals with direct gaps over 1.2 eV, it missed the refractive index measured below the gap by 3% on average."}, "notes": ["Spin–orbit coupling, which is left out, splits a partly filled f shell, and may change the gap and this spectrum markedly.", "The onsets share the error of HSE06's gap. We have no test on such magnets, and in our tests on four magnetic dioxides of actinides HSE06 missed the measured gap by 0.3 eV on average.", "The remaining notes are on the crystal's structure and ground state.", "A partly filled 5f shell has several states in r²SCAN, and a calculation can end in one that is up to 0.1 eV per atom above the lowest, with another gap and another ranking of the magnetic orders.", "r²SCAN puts the filled 5f levels of plutonium too high and the empty ones too low, so the real gap may be much wider than r²SCAN's.", "r²SCAN can choose the wrong magnetic order, or give one to a crystal that really has none."], "caution": "Some of these results are doubtful; see the notes after them.", "structure": {"cell": {"a": 6.81, "b": 11.857, "c": 7.62, "beta": 107.47}, "sites": [["K", "2a", 0, 0, 0], ["K", "4g", 0, 0.3361, 0], ["Sc", "4h", 0, 0.1671, 0.5], ["Pu", "2d", 0, 0.5, 0.5], ["S", "4i", 0.2149, 0, 0.6958], ["S", "8j", 0.2405, 0.3243, 0.6964]], "relaxed_in": "r²SCAN", "starting_structure": "a calculated one from the Alexandria database"}, "values": {"refractive_index_at_long_wavelengths": 2.18, "electronic_permittivity": 4.76, "refractive_index_at_589_nm": 2.3, "refractive_index_at_589_nm_by_polarisation": {"nearly perpendicular to the ab plane": 2.13, "at 3° from a": 2.37, "along b": 2.38}, "birefringence_at_long_wavelengths": 0.181, "birefringence_at_589_nm": 0.248, "abbe_number": null, "onset_of_direct_absorption_at_1_per_μm_eV": 2.76, "onset_above_band_gap_eV": 0.29, "onset_of_direct_absorption_at_10_per_μm_eV": 3.31, "direct_absorption_at_589_nm_per_μm": 0, "efficiency_of_an_ideal_solar_cell_0.5_μm_thick_by_direct_absorption_percent": 7.8}, "ground_state": {"method": "r²SCAN", "program": "dft", "energy_above_hull_meV_per_atom": 12, "magnetic_order": "antiferromagnetic", "kind_of_order_is_decided_in_this_method": false}, "notes_on_the_results": {"notes": ["Every transition is moved up by 1.50 eV, which makes the least direct gap 2.52 eV, as in HSE06. The band gap in HSE06 is 2.47 eV, and without phonons nothing is absorbed between the two.", "The transition across r²SCAN's least direct gap is forbidden or nearly so: its Kane energy 2|p|²/m is under 0.01 eV. The first transition at that point whose mean Kane energy is 1 eV or more lies 2.56 eV higher.", "Some polarisation reaches 1 per μm at 2.70 eV, and at 2.92 eV all of them do, a spread of 0.22 eV. The first polarisation lies along b and the last nearly perpendicular to the bc plane, 90° apart.", "Up to 10 eV, the mean ε₂, smoothed by 0.1 eV, has peaks of 1.7 at 3.7 eV, 7.1 at 5.1 eV, 6.3 at 6.7 eV and 4.6 at 8.7 eV.", "The mean index rises by 0.1211 from 656 to 486 nm, for an Abbe number of 10.7, which doesn't count, since the crystal absorbs at or near those wavelengths.", "Sunlight (AM1.5G) offers 6.6 mA/cm² above the band gap of 2.47 eV, of which a film 500 nm thick on a mirror, with no reflection at its front, absorbs 4.0 by direct transitions. With only the radiative loss of a perfect absorber with that gap, a film's efficiency would be 7.8%. That is as uncertain as the absorption near the edge.", "The shift exceeds the gap that it corrects, so the strength of the absorption near the edge is uncertain. Where that absorption is strong, the index is uncertain too, even at long wavelengths. In a magnet one shift for all transitions is crude, and those within an ion's own shell, which colour many such crystals, are missing. With Pu, spin–orbit coupling could lower the edge by anything from almost nothing to about 1.2 eV, and no value from this spectrum is corrected for that. If p, d or f levels of Pu form a band edge, spin–orbit coupling mixes them, which can brighten a weak or forbidden transition, though not one that parity forbids, and can shrink the spread between polarisations. r²SCAN misplaces the f levels of Pu, so the transitions from or to them are unreliable.", "The remaining notes are on the crystal's structure and ground state.", "The ground state's moments on plutonium are the spins alone, without the orbital moments that spin–orbit coupling brings. The real moments on plutonium, and their order, may be quite different, or they may vanish.", "The magnetic order is undecided, since the lowest states are too close to rank with confidence.", "The gap depends on the order: in r²SCAN and on the same k-points, another state, with a net moment of 5.0 μB per formula unit, has a gap that is 0.06 eV narrower."]}, "run_times": {"this_property": ["HSE06 single point with band energies (24 atoms, 12 k-points, bands at 4 k-points, spin-polarised): 17 min on 16 vCPUs (Intel Xeon).", "HSE06 single point with band energies (24 atoms, 12 k-points, bands at 4 k-points, spin-polarised): 66 min on 32 vCPUs (Intel Xeon).", "PBEsol+U single point, 2 runs (24 atoms, 9 k-points, spin-polarised): 41 to 44 s each on 4 vCPUs (Intel Xeon).", "PBEsol+U search for the lowest filling of the orbitals (24 atoms, 9 k-points, spin-polarised, light settings): 10 min on 4 vCPUs (Intel Xeon).", "r²SCAN single point with independent-particle optics, 2 runs (24 atoms, 80 k-points, spin-polarised): 81 s (1 k-point for the optics, 80 empty bands) and 2.3 h (151 empty bands, k·p interpolation between the k-points) on 16 vCPUs (Intel Xeon).", "Together these used 78 vCPU-hours."]}}